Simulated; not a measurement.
{"formula": "VW3Mo4", "space_group": "Pmmm", "property": "plasma frequency and Fermi velocity", "method": {"name": "r²SCAN", "program": "The DFT code and BoltzTraP2 26.3.1", "known_error": "In our tests on 28 metals, its plasma frequencies missed the measured ones by 13% in the median and were mostly too high, most of all in the magnets Fe and FeSn, at 1.7 and 2.6 times the measured."}, "notes": ["BoltzTraP2 interpolated the bands from 1881 irreducible k-points. The sums over the Fermi surface are at 300 K, without spin–orbit coupling. The plasma frequency is Drude's, unscreened. All electrons are taken to have one mean free path λ, which isn't calculated. Correlations that make electrons heavier are left out."], "structure": {"cell": {"a": 3.144, "b": 4.44, "c": 8.854}, "sites": [["V", "1a", 0, 0, 0], ["W", "1c", 0, 0, 0.5], ["W", "2r", 0, 0.5, 0.247], ["Mo", "1f", 0.5, 0.5, 0], ["Mo", "1h", 0.5, 0.5, 0.5], ["Mo", "2s", 0.5, 0, 0.2468]], "relaxed_in": "r²SCAN", "starting_structure": "a calculated one from the Alexandria database"}, "values": {"plasma_frequency_eV": 7.14, "rms_fermi_velocity_1e5_m_per_s": 8.33, "resistivity_times_mean_free_path_1e-16_ohm_m2": 8.44, "lowest_plasma_frequency_eV": 7.06, "highest_plasma_frequency_eV": 7.2, "resistivity_times_mean_free_path_along_best_axis_1e-16_ohm_m2": 8.3, "resistivity_times_mean_free_path_along_worst_axis_1e-16_ohm_m2": 8.68}, "ground_state": {"method": "r²SCAN", "program": "dft", "energy_above_hull_meV_per_atom": 6, "magnetic_order": "none"}, "notes_on_the_results": {"notes": ["The plasma frequency is 7.20 eV along b, 7.16 along a and 7.06 along c, with a root mean square of 7.14. On their own k-mesh, these sums have 0.43 states per eV and atom at the Fermi level.", "The resistivity times λ is 8.30 × 10⁻¹⁶ Ω m² along b, 8.37 along a and 8.68 along c, with a harmonic mean of 8.44."]}, "run_times": {"this_property": ["r²SCAN single point with band energies (8 atoms, 378 k-points, bands at 115 k-points): 23 s on 4 vCPUs (AMD EPYC).", "r²SCAN single point with band energies, 7 runs (8 atoms, 378 k-points): from 8 s (bands at 288 k-points) to 17 s (bands at 941 k-points) on 16 vCPUs (AMD EPYC), summing to 91 s.", "BoltzTraP2, band interpolation and Boltzmann transport, 4 runs (8 atoms): from 16 s (10 bands, 115 irreducible k-points) to 35 s (13 bands, 704 irreducible k-points) on 4 vCPUs (Intel Xeon), summing to 1.7 min.", "Together these used 33 vCPU-minutes."]}}